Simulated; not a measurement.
{"formula": "CuGaO2", "space_group": "R-3m", "property": "a first look at the phonon spectrum and its stability", "method": {"name": "harmonic phonons in a learned potential, starting from the crystal as relaxed in r²SCAN", "program": "the learned potential PET-OMat", "settings": {"potential": "PET-OMat"}, "run_in": "PET-OMat", "by_quantity": ["standard entropy: PET-OMat, harmonic, on a structure that the potential relaxed and DFT didn't, at 298 K", "heat capacity: PET-OMat, harmonic, at constant volume, on a structure that the potential relaxed and DFT didn't, at 298 K", "highest phonon at Γ without LO–TO splitting: PET-OMat, harmonic, on a structure that the potential relaxed and DFT didn't"], "in_general": "The potential, and not DFT, relaxes the crystal. Force constants come from moving each atom in a supercell. A potential has no electric fields or spins, so the LO–TO splitting is missing. In PET-MAD, 14 of 217 non-magnetic crystals known at room temperature have imaginary modes, and nine in ten of the stable ones' entropies lie within 8% of measured ones (CRC Handbook; Robie and Hemingway, 1995). The potential gives the forces, and no DFT is run. Our own scripts relax the crystal, and find the force constants and frequencies at the calculated wavevectors. phonopy interpolates, and the scripts sum over its modes."}, "notes": ["Dispersion: every mode's frequency in cm⁻¹ along three lines from Γ, in the reciprocal axes of the conventional cell, up to the wave that doubles the primitive cell. A point with * is interpolated."], "values": {"has_no_imaginary_phonon_by_a_learned_potential": true, "lowest_optical_phonon_at_Γ_(negative_if_imaginary)_by_a_learned_potential_in_cm⁻¹": 123, "highest_phonon_at_Γ_without_the_LO_shift_by_a_learned_potential_in_cm⁻¹": 677, "lowest_phonon_among_the_waves_that_double_the_cell_(negative_if_imaginary)_by_a_learned_potential_in_cm⁻¹": 47, "most_imaginary_phonon_(negative_or_0_if_there_is_none)_by_a_learned_potential_in_cm⁻¹": 0, "top_of_the_phonon_spectrum_by_a_learned_potential_in_cm⁻¹": 716, "mean_phonon_frequency_by_a_learned_potential_in_cm⁻¹": 325, "ratio_of_the_lowest_phonon_gap's_upper_edge_to_its_lower_(1_if_there_is_no_gap)_by_a_learned_potential": 1.11, "zero-point_energy_by_a_learned_potential_in_meV_per_atom": 60.5, "vibrational_entropy_at_298_K_by_a_learned_potential_in_J/(K·mol_of_atoms)": 22.2, "harmonic_heat_capacity_at_298_K_by_a_learned_potential_in_J/(K·mol_of_atoms)": 19.7}, "structure": {"cell": {"a": 2.966, "c": 17.148}, "sites": [["Cu", "3a", 0, 0, 0], ["Ga", "3b", 0, 0, 0.5], ["O", "6c", 0, 0, 0.1079]], "relaxed_in": "r²SCAN", "starting_structure": "a calculated one from the Materials Project"}, "notes_on_the_results": {"notes": ["Harmonic phonons in the learned potential PET-OMat, which learned PBE, from moving each atom in a supercell at least 12 Å across. The potential itself relaxed the crystal, to 11.38 Å³ per atom, and every value here is for that structure, which DFT didn't relax. The potential has no electric fields, so a polar insulator's LO–TO splitting is missing, and the top of its spectrum may be too low.", "Stability: no mode is imaginary at the wavevectors that were calculated, and the interpolation finds none between them, though it can miss a weak instability to a uniform strain.", "At Γ the optical modes are at 123 (×2), 334, 340 (×2), 357 (×2), 590 and 677 cm⁻¹. The whole spectrum's top is 716 cm⁻¹.", "On the zone's boundary, where a wave doubles the cell, the lowest mode at each point is 47 cm⁻¹ at q = (0, 0, 3/2), 50 cm⁻¹ at q = (0, 1/2, 1) and 70 cm⁻¹ at q = (1/2, 0, 1/2). The softest has 71% of its kinetic energy on Ga and 29% on O, and moves the atoms mostly perpendicular to c. Here q is in the reciprocal axes of the conventional cell.", "Branches, with each element's share of their kinetic energy: 10 from 0 to 522 cm⁻¹ (42% O, 30% Ga, 29% Cu); 2 from 580 to 716 cm⁻¹ (92% O). The gap between them is 58 cm⁻¹ wide, and the frequency of its upper edge is 1.11 times that of its lower edge.", "The mean frequency is 325 cm⁻¹. By element it is 152 for Cu, 222 for Ga and 464 for O. At 298 K the root-mean-square displacement along one axis, averaged over all directions, is 0.117 Å for Cu, 0.073 Å for Ga and 0.077 Å for O.", "The zero-point energy is 60.5 meV per atom, and the vibrational free energy, with it, is 28 meV per atom at 298 K, −68 at 600 K and −251 at 1000 K. At 298 K the entropy is 22.2 and the heat capacity at constant volume 19.7 J/(K·mol of atoms), which is 79% of 3R. These leave out anharmonicity, thermal expansion and any part of the electrons or spins.", "Along (ζ, 0, 0), ζ = 0: 0 (×3), 123 (×2), 334, 340 (×2), 357 (×2), 590, 677; ζ = 3/8*: 76, 89, 118, 169, 234, 305, 343, 417, 443, 516, 606, 631; ζ = 3/4: 82, 89, 134, 155, 226, 264, 342, 396, 408, 475, 592, 680; ζ = 9/8*: 69, 82, 109, 132, 167, 281, 325, 379, 380, 404, 622, 701; ζ = 3/2: 50, 99, 146, 176, 212, 322, 348, 434, 471, 471, 585, 654.", "Along (ζ, ζ, 0), ζ = 0: as above; ζ = 1/6*: 79, 86, 86, 167, 245, 267, 373, 378, 431, 515, 597, 639; ζ = 1/4: 79, 85, 129, 199, 247, 292, 402, 409, 443, 501, 614, 618; ζ = 1/3*: 72, 83, 149, 195, 272, 285, 415, 423, 439, 490, 600, 633; ζ = 1/2: 50, 99, 146, 176, 212, 322, 348, 434, 471, 471, 585, 654.", "Along (0, 0, ζ), ζ = 0: as above; ζ = 3/8*: 15 (×2), 65, 120 (×2), 327, 340 (×2), 358 (×2), 600, 684; ζ = 3/4*: 29 (×2), 112 (×2), 127, 305, 339 (×2), 359 (×2), 625, 700; ζ = 9/8*: 41 (×2), 102 (×2), 182, 273, 337 (×2), 361 (×2), 652, 712; ζ = 3/2: 47 (×2), 97 (×2), 221, 242, 337 (×2), 362 (×2), 664, 716."]}, "run_times": {"this_calculation": ["The learned potential PET-OMat, relaxation, and finite-displacement phonons in a supercell (128 atoms, 24 displacements): 19 s on 4 vCPUs (AMD EPYC).", "phonopy, phonon spectrum and thermal properties from given force constants (4 atoms): 2 s on 4 vCPUs (Intel Xeon).", "phonopy, phonon dispersion from given force constants (4 atoms): 2 s on 4 vCPUs (Intel Xeon).", "Together these used 92 vCPU-seconds."]}}